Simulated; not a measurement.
{"material": "amorphous La₅₃Al₄₁Zr₆ oxide", "nominal_atomic_percent": {"Al": 16.21, "La": 20.95, "O": 60.47, "Zr": 2.37}, "how_its_cells_were_made": "The learned potential PET-MAD-S 1.6 cooled 6 melts of about 100 atoms (starting temperature 3200 to 4200 K) at 71 to 92 K/ps, with its pressure corrected to DFT's, to 45% of their starting temperature, and then to 300 K in a few ps. VASP, in r²SCAN+rVV10 without spin, then relaxed each glass's atoms and volume at 0 K. Springs kept the hot anions from pairing. So fast a quench leaves more disorder than a real glass has, and the composition may really crystallise or unmix.", "cell": "Number 4 of 6. One cell's values scatter about the glass's.", "atoms_in_the_cell": {"Al": 17, "La": 21, "O": 61, "Zr": 2}, "structure": {"method": "A learned potential's quench, last relaxed in r²SCAN+rVV10 by our DFT code.", "cubic_cell_side_angstrom": 11.315, "positions_angstrom": {"Al": [[10.07, 7.93, 3.43], [2.32, 1.75, 3.54], [4.62, 4.39, 4.43], [2.38, 2.9, 10.09], [8.78, 9.92, 5.37], [3.95, 8.38, 3.01], [9.03, 10.9, 10.42], [10.53, 2.54, 9.39], [3.96, 2.89, 1.46], [9.73, 8.69, 8.07], [1.39, 7.7, 4.56], [0.93, 5.18, 9.04], [1.27, 7.95, 7.84], [7.4, 2.78, 4.6], [5.64, 9.83, 6.78], [1.49, 4.42, 4.58], [2.12, 10.2, 1.2]], "La": [[10.47, 10.97, 2.86], [0.21, 2.49, 1.16], [5.72, 5.69, 1.58], [5.23, 0.11, 10.5], [7.71, 2.01, 1.18], [7.05, 7.39, 4.87], [5.14, 4.04, 9.76], [5.22, 0.07, 3.48], [7.16, 8.98, 1.36], [10.12, 5.77, 6.51], [2.22, 10.51, 5.39], [1.22, 6.17, 1.51], [7.68, 0.77, 7.78], [9.22, 5.17, 10.49], [3.58, 8.03, 10.7], [3.8, 6.66, 6.56], [10.53, 8.43, 11.0], [1.36, 11.18, 9.31], [10.92, 1.8, 6.06], [3.75, 2.31, 6.95], [6.93, 7.55, 9.22]], "O": [[5.99, 2.42, 8.05], [5.62, 8.87, 3.28], [5.7, 9.0, 10.74], [3.15, 9.92, 2.61], [3.43, 1.42, 2.19], [9.75, 1.64, 2.21], [3.46, 1.46, 4.85], [5.83, 3.4, 5.27], [0.98, 6.25, 7.67], [10.78, 4.18, 8.71], [8.69, 9.69, 9.1], [8.19, 2.7, 6.22], [3.04, 10.43, 10.98], [0.82, 2.14, 10.06], [4.47, 4.03, 2.72], [9.74, 0.01, 5.26], [7.02, 1.5, 3.52], [7.81, 4.56, 1.03], [0.29, 8.75, 3.7], [1.69, 0.77, 7.11], [9.46, 7.05, 8.67], [1.22, 8.34, 6.16], [5.4, 2.78, 0.44], [1.58, 3.32, 3.21], [5.68, 8.06, 6.95], [5.19, 6.04, 4.55], [0.95, 0.78, 4.15], [9.06, 10.13, 0.74], [8.18, 7.35, 11.09], [9.64, 2.82, 10.85], [10.26, 7.27, 1.82], [8.8, 9.16, 3.72], [7.34, 4.75, 9.05], [2.88, 8.15, 8.46], [5.17, 6.2, 10.58], [7.45, 6.75, 2.61], [0.1, 9.0, 8.59], [0.56, 6.08, 10.53], [2.7, 3.55, 0.38], [2.44, 4.27, 9.01], [0.18, 4.0, 5.66], [9.34, 8.61, 6.39], [10.76, 10.95, 10.34], [8.3, 3.99, 3.75], [9.57, 6.52, 4.32], [6.22, 11.22, 1.33], [10.68, 4.69, 1.56], [3.53, 1.77, 9.43], [4.4, 10.47, 5.77], [0.92, 0.12, 1.42], [3.09, 4.36, 5.37], [7.15, 10.27, 5.9], [7.79, 5.79, 6.45], [1.39, 8.58, 0.68], [3.1, 8.0, 4.49], [1.18, 6.06, 4.01], [4.97, 4.9, 7.48], [5.77, 10.73, 8.27], [7.71, 0.72, 10.24], [10.02, 1.41, 8.19], [3.74, 7.16, 1.73]], "Zr": [[6.86, 4.17, 7.11], [9.01, 5.34, 2.56]]}}, "density": {"method": "The volume that VASP's r²SCAN+rVV10 gave after the learned potential's quench.", "known_error": "It was 4% from the measured density (root mean square) in 45 oxide glasses and dense films.", "g_per_cm3": 5.2}, "thermal_conductivity": {"method": "Calculated by the harmonic theory of Allen and Feldman, in r²SCAN+rVV10 without spin, by our plane-wave PAW DFT code. That relaxed the cell's atoms again at its volume, to 0.003 eV/Å, and found its force constants by perturbation theory, at 500 eV and Γ. They were interpolated to 4×4×4 wavevectors, with the long-ranged forces of the Born charges. A mode's diffusivity sums its couplings to the others by the heat flux, and we gave that sum's delta function a Gaussian's standard deviation of 1 meV, which is four spacings of the lower half of the modes. The modes have Bose–Einstein statistics, and the structure is frozen at every temperature. Anharmonicity, the long free paths of sound waves, any electrons' heat and a film's interfaces are left out.", "known_error": "It usually reads low, and it failed its check on films. For about 55 bulk oxide glasses at room temperature, it gave a median 0.8 of the measured value, and 0.65 to 1.1 for eight in ten. About a quarter of those were measured as diffusivities, which we multiplied by our own heat capacities. For 19 oxide and nitride films the median was 0.8 too, but that range was 0.5 to 1.6, and it predicted the changes between one laboratory's films no better than assuming none. In–Zn and In–Ga–Zn oxides read 0.45 to 0.75, and no oxide of Hf or Zr could be checked. Other temperatures are nearly unchecked, and the cold values can be much lower still, as Si₃N₄'s was at 100 K.", "at_300_k_w_per_m_k": 0.769, "along_x_y_and_z_at_300_k_w_per_m_k": [0.757, 0.745, 0.806], "by_temperature_w_per_m_k": {"100 K": 0.404, "150 K": 0.551, "200 K": 0.653, "250 K": 0.722, "300 K": 0.769, "400 K": 0.828, "500 K": 0.861, "600 K": 0.88}}, "dielectric_response": {"method": "Perturbation theory in r²SCAN+rVV10 by our DFT code, on a shifted 2×2×2 mesh, with the ions' part from the harmonic modes at Γ. One soft mode can dominate that part in a cell.", "known_error": "These weren't themselves checked against measurements. In 356 oxide cells both constants were a median 2% above those of a method in VASP, whose static constant erred by about 25% against measured oxides. That one was 1.6 to 1.8 times too high for five of nine films with much La or Zr, and only 0.4 to 0.6 of the four highest measured constants, those of Nb₂O₅, SrTa₂O₆, LaLuO₃ and a bismuth borate.", "electronic_dielectric_constant": 3.72, "static_dielectric_constant": 21.5, "mean_born_charges_e": {"Al": 2.66, "La": 4.04, "O": -2.28, "Zr": 4.68}}, "run_times": ["r²SCAN+rVV10 relaxation, perturbation theory with a field and Allen–Feldman sums in our DFT code (101 atoms): 549 s on 16 vCPUs (AMD EPYC)."]}